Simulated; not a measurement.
{"formula": "Sr3In9Al2", "space_group": "Immm", "property": "orbital make-up of the electronic states", "method": {"name": "r²SCAN, with Löwdin's projections of the states", "program": "our DFT code", "known_error": "In our tests on 61 crystals, our DFT code and VASP agreed within 0.05 eV on a centre and 1 point on a share nine times in ten, but another choice of orbitals often changes a share by 10 to 60% of itself, and typically moves a centre by 0.1 eV, or by 0.3 for an early metal's d and 0.7 for a metal's p."}, "notes": ["Our DFT code projects the states on free atoms' orbitals, made orthogonal by Löwdin's method, and our own script averages over energy, so counts and shares are approximate.", "A shell's centre is the mean energy of the middle 80% of its filled states, over all its element's atoms, and its marks are the means around their 10% and 90% points. Its count includes its share of the bonds, so a formally empty shell has one too.", "Energies are from the Fermi level, and states are counted down to −17 eV. A shell may have gaps between its marks, so its centre is a mean and needn't be a level. Weight in a distant band can pull a mark far out, and the centre too.", "Densities of states are of both spins, and are converged to about 5%, except beside narrow peaks and in dips. Those at the Fermi level are averaged over about 0.1 eV, so beside a steep edge they take in its tail.", "The rest of the states lies in shells that aren't named, such as most elements' outer s, or in no orbital, as between the atoms. Most metals' empty p shells aren't projected on, so their neighbours' counts and shares take in part of that weight.", "The empty d shell of Sr is projected on for the shares, and not for the counts.", "The d shell of Sr is wide enough to take in part of the neighbours' states, so its weight at the Fermi level can be too high.", "These states are calculated without spin–orbit coupling, which would split In 5p."], "structure": {"cell": {"a": 4.855, "b": 11.317, "c": 13.807}, "sites": [["Sr", "2a", 0, 0, 0], ["Sr", "4i", 0, 0, 0.3142], ["In", "2d", 0.5, 0, 0.5], ["In", "8l", 0, 0.2779, 0.1392], ["In", "8l", 0, 0.3718, 0.3436], ["Al", "4h", 0, 0.2045, 0.5]], "relaxed_in": "r²SCAN", "starting_structure": "a calculated one from the Alexandria database"}, "values": {"filled_shells": {"In 5s": {"electrons_per_atom": 1.2, "centre_eV": -5.58, "lower_mark_eV": -8.5, "upper_mark_eV": -1.6}, "In 5p": {"electrons_per_atom": 2.2, "centre_eV": -2.93, "lower_mark_eV": -7.0, "upper_mark_eV": -0.6}, "Al 3p": {"electrons_per_atom": 2.1, "centre_eV": -3.22, "lower_mark_eV": -7.4, "upper_mark_eV": -0.7}}, "states_at_the_fermi_level_per_eV_per_atom": 0.36, "mean_states_per_eV_per_atom_in_ranges_from_the_fermi_level": {"−1.5 to 0 eV": 0.41, "−0.3 to 0 eV": 0.38, "0 to 0.3 eV": 0.37, "0 to 1.5 eV": 0.42}, "shares_at_the_fermi_level_percent": {"In 5p": 47, "Sr 4d": 20, "In 5s": 14, "Al 3p": 10, "the rest": 8}, "states_at_the_fermi_level_per_eV_per_atom_of_its_element": {"Sr 4d": 0.35, "In 5s": 0.08, "In 5p": 0.27, "Al 3p": 0.25}}, "ground_state": {"method": "r²SCAN", "program": "our DFT code", "energy_above_hull_meV_per_atom": 57, "magnetic_order": "none"}, "notes_on_the_results": {"notes": ["Within 1.5 eV of the Fermi level the density of states, per eV and atom and averaged over about 0.1 eV, is highest (0.52) at +1.35 eV. Within 1.5 eV of the Fermi level it is lowest (0.33) at +0.45 eV."]}, "run_times": {"this_property": ["Our DFT code, r²SCAN single point with density of states, 2 runs (14 atoms, 8×8×8 k-mesh, 15×15×15 k-mesh for the density of states): 1.8 to 2.0 min each on 16 vCPUs (AMD EPYC).", "Of these, the runs added for the analysis of the shells (methods run: r²SCAN) used 33 vCPU-minutes.", "Of these, the runs added for the analysis of the Fermi level (methods run: r²SCAN) used 29 vCPU-minutes.", "A calculation may also rest on runs that weren't added for it."]}}